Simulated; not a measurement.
{"formula": "Sr2MgTeO6", "space_group": "C2/m", "property": "relaxed structure and formation energy", "method": {"name": "r²SCAN", "program": "dft", "known_error": "On oxides and halides in our tests, it missed measured formation enthalpies by 0.07 eV per atom and volumes by 1% on average. Its competing phases and elements may have used one too. Put on one zero, their energies agreed within 0.13 meV per atom in nine of ten, but about one magnetic run in fifty ended in another state."}, "notes": ["A learned potential took the relaxation's first steps, and DFT finished it. No distortion of lower symmetry was looked for, except any that an order of spins or orbitals brings, so the crystal may be unstable against one.", "The values with spin–orbit coupling rest on a further run, with no atom moved. All the others leave it out.", "The hull is built from a list of measured and predicted phases of these elements, in the same method. Most of those were relaxed by a learned potential and then loosely by DFT, which in a few left the potential's cell as it was.", "A label such as O1 counts that element's sites, in the structure's order.", "Our list of phases has no other structure of this formula, so none was compared.", "The gap in r²SCAN is typically 20 to 30% too narrow, by our tests."], "values": {"formation_energy_eV_per_atom": -2.548, "energy_above_hull_meV_per_atom": 0, "cohesive_energy_eV_per_atom": 5.01, "band_gap_eV": 3.53, "gap_is_direct": true, "least_direct_gap_eV": 3.53, "density_g_per_cm3": 5.65, "volume_Å3_per_atom": 12.44, "magnetic_order": "none", "formation_energy_with_spin_orbit_eV_per_atom": -2.541, "band_gap_with_spin_orbit_eV": 3.54, "least_direct_gap_with_spin_orbit_eV": 3.54, "dimensions_of_bonding": 3, "is_polar": false, "nearest_neighbours_Å": {"Te–O": 1.92, "Mg–O": 2.06, "Sr–O": 2.57}, "neighbours": {"Sr": "12 O at 2.57 to 3.07 Å [SrO₁₂ cuboctahedron]", "Mg": "6 O (2 at 2.06 and 4 at 2.07 Å) [MgO₆ octahedron]", "Te": "6 O at 1.92 Å [TeO₆ octahedron]", "O1": "1 Te at 1.92 Å, 1 Mg at 2.06 Å and 4 Sr (1 at 2.57, 2 at 2.81 and 1 at 3.07 Å)", "O2": "1 Te at 1.92 Å, 1 Mg at 2.07 Å and 4 Sr at 2.66 to 2.95 Å"}, "shortest_distances_of_other_pairs_Å": {"Sr–Te": 3.42, "Sr–Mg": 3.43, "Sr–Sr": 3.95}, "lowest_mixture_of_other_formulas": [{"formula": "Sr3TeO6", "space_group": "P-1", "share_of_atoms": 0.667, "formation_energy_eV_per_atom": -2.558, "structure_is_from": "the Materials Project"}, {"formula": "Mg3TeO6", "space_group": "R-3", "share_of_atoms": 0.333, "formation_energy_eV_per_atom": -2.336, "structure_is_from": "the Materials Project"}], "energy_above_that_mixture_meV_per_atom": -64}, "structure": {"cell": {"a": 9.694, "b": 5.596, "c": 5.63, "beta": 125.43}, "sites": [["Sr", "4i", 0.2499, 0, 0.7481], ["Mg", "2a", 0, 0, 0], ["Te", "2d", 0, 0.5, 0.5], ["O", "4i", 0.2594, 0, 0.2133], ["O", "8j", 0.024, 0.2584, 0.2842]], "relaxed_in": "r²SCAN", "before_relaxation": {"source": "a calculated one from the Materials Project", "space_group": "C2/m", "cell": {"a": 9.694, "b": 5.596, "c": 5.631, "beta": 125.43}, "sites": [["Sr", "4i", 0.2498, 0, 0.7481], ["Mg", "2a", 0, 0, 0], ["Te", "2d", 0, 0.5, 0.5], ["O", "4i", 0.2595, 0, 0.2142], ["O", "8j", 0.0234, 0.2587, 0.2839]]}}, "notes_on_the_results": {"notes": ["Through its 12 O, Sr shares faces with 6 Sr, 4 Mg and 4 Te, and corners with 12 Sr. Through its 6 O, Mg shares faces with 8 Sr, and corners with 6 Te. Through its 6 O, Te shares faces with 8 Sr, and corners with 6 Mg.", "The formation energy is relative to fcc Sr (ferromagnetic in r²SCAN, unlike the real metal; the moments lower that metal by about 8 meV per Sr atom), hcp Mg, trigonal Te and O₂ molecules.", "The relaxed crystal is itself among the listed phases, one from the Materials Project, and the Materials Project or the COD lists a sample in its space group.", "No moments survive from a start with parallel spins.", "The band gap is direct, at Γ."]}, "run_times": {"relaxation_and_ground_state": ["r²SCAN single point, 3 runs (10 atoms): from 4 s (48 k-points) to 15 s (300 k-points) on 4 vCPUs (Intel Xeon), summing to 29 s.", "r²SCAN relaxation (10 atoms, 4×4×4 k-mesh, 5 steps): 10 s on 4 vCPUs (Intel Xeon).", "r²SCAN single point with band energies, 2 runs (10 atoms, 4×4×4 k-mesh): 5 s (bands at 25 k-points) and 15 s (bands at 142 k-points) on 4 vCPUs.", "r²SCAN+SOC single point with band energies (10 atoms, 48 k-points, bands at 11 k-points): 13 s on 4 vCPUs (Intel Xeon 6975P-C).", "Together these used 4.8 vCPU-minutes."]}}